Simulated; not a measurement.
{"material": "amorphous SiO₂/largely crystalline HfO₂ with an oxide layer of Tm", "family": "dipole layers between amorphous silica and largely crystalline hafnia", "design": {"dopant": "Tm", "codopant": null, "share": 50}, "added_cations_1e14_per_cm2": {"Tm": 7.26}, "method": "Learned potentials made this structure. NEP89 quenched the two films, and PET-MAD relaxed them, and then, with every mass set to 25 u, melted the middle of the stack at 5000 K, held it at 3200 K for 4.5 ps, cooled it to 1400 K in 9 ps and then to 100 K, and relaxed it. r²SCAN in our DFT code at 500 eV (PAW, Γ point, dipole correction) then relaxed it for up to 12 steps, towards 0.12 eV/Å. Atoms tagged 0 stayed where the potentials put them, and those tagged 2 moved as one body. The undoped stacks' and crystalline oxides' values were calculated beforehand in our DFT code, with the same PAW files. A threshold shift is the vacuum step of a blank, which is the same stack with a layer of HfO₂, less this stack's. The learned potential is poor for open 4f shells, so it melted Lu in place of Tm, and only the DFT relaxation tells the two apart. There Tm is trivalent, with its 4f electrons held in the core, so their levels are left out of the gap.", "check_against_measurements": "This method missed its check: for six elements, differences between mean shifts were 0.32 V off, where 0.25 was allowed and predicting no change gives 0.44. That supports a large change's direction, and not its size. The other quantities are unchecked. No measured shift was compared for Tm.", "limits": "There is no silicon channel, gate metal or fixed charge, and the layer was put at the interface by hand. The potentials have no explicit long-range electrostatics. PET-MAD's energies favour large dipoles more than r²SCAN's do, so it probably exaggerates differences between layers. The slab's free faces can set its gap. The melt's height is fixed by an assumed volume for each oxide, which the added thickness mostly repeats.", "note": "This is one small glass. Its step scatters from glass to glass by 0.6 to 1.2 V, depending on the layer, so only the mean of many is a prediction. A state's shares are as our DFT code divides it among the atoms, and another division would give other shares.", "caution": "Some of these results are doubtful; see the notes after them.", "zero_of_the_shifts": "The blank only adds HfO₂ to HfO₂, which should shift nothing, yet its vacuum step lies 0.26 ± 0.05 V from that of the stack with no layer, for an unknown cause. So the zero of these shifts is unsure by about that much, and those from the blank were mostly more negative than the measured ones.", "threshold_shift_of_all_cells_V": {"mean": -0.266, "standard_error": 0.083, "cells": 126, "mean_from_the_stack_with_no_layer": -0.01}, "r2SCAN": {"vacuum_step_hafnia_less_silica_eV": -1.375, "slab_gap_eV": 4.186, "highest_filled_state_shares": {"O": 0.96, "Si": 0.01, "Hf": 0.01, "Tm": 0.01}, "lowest_empty_state_shares": {"O": 0.39, "Si": 0.0, "Hf": 0.61, "Tm": 0.0}, "threshold_shift_V": 0.641, "largest_force_left_eV_per_angstrom": 0.712, "dopants": {"Tm": {"effective_coordination_number": 5.03, "oxygen_bond_angstrom": 2.206, "share_of_its_oxygens_on_Si": 0.54, "share_of_its_oxygens_on_Hf": 0.63}}, "Si_O_Si_bridges": 37, "oxygens_on_one_Si": 22, "O_O_bonds": 0}, "structure_from_the_learned_potentials": {"cell_angstrom": [10.5, 10.5, 29.0], "elements": "O O Si O O O O O O O Si O O O Si Si O O Si Si O O Si Si O O Si O Si Si O Si Si Si Si Si O Si Si O Si O Si O O O O O Si O O O O O O Si O O O O O O O Si O O Si O O O O O O Hf Hf Hf O O O Hf O O O O O Hf O O O Hf Hf Hf O O O Hf O O O O O Hf O O O O O O O Hf O O O O Hf O Hf O O Hf Hf O O O Hf O O O O O Hf O Hf Hf Hf Hf O Hf O O O Hf O Hf O O O Tm O O O O Tm O O Tm O Tm Tm Tm Tm Tm O O", "tags": "10100010110100101111011010000011100011111111101011110000100000100001011122112221211122111112122221211212212122121111121221112222222111121112222111111111111111111111", "positions_angstrom": [[8.559, 8.734, 10.072], [10.096, 2.97, 6.099], [1.164, 10.178, 11.447], [10.276, 7.886, 8.223], [8.275, 9.634, 7.579], [0.673, 5.413, 7.341], [8.262, 5.027, 10.389], [6.567, 9.819, 5.434], [1.158, 6.348, 9.781], [0.367, 0.96, 12.081], [7.968, 6.648, 6.448], [1.959, 5.526, 12.101], [10.433, 0.871, 7.644], [6.603, 4.826, 8.44], [5.526, 5.796, 16.461], [10.237, 1.318, 6.089], [4.284, 1.608, 14.963], [5.954, 1.549, 12.29], [5.121, 2.884, 11.826], [1.49, 5.034, 10.631], [8.426, 7.992, 5.592], [2.744, 10.235, 11.732], [4.774, 0.194, 15.633], [3.906, 7.888, 7.998], [0.538, 9.067, 12.564], [9.047, 0.356, 5.465], [1.273, 0.52, 8.475], [5.052, 3.951, 6.619], [8.095, 9.594, 5.966], [8.754, 8.41, 8.531], [5.988, 3.772, 10.799], [5.133, 7.732, 10.85], [3.138, 2.677, 9.71], [2.573, 0.771, 5.935], [4.541, 2.48, 7.07], [5.128, 10.182, 6.1], [6.259, 8.917, 11.252], [8.639, 5.612, 16.804], [7.939, 8.755, 11.578], [4.251, 7.842, 12.197], [6.684, 5.029, 10.045], [2.908, 5.474, 14.492], [1.662, 4.925, 13.577], [2.682, 4.223, 9.884], [0.182, 4.132, 10.863], [2.347, 10.496, 7.371], [3.797, 2.222, 11.123], [4.578, 6.407, 7.85], [9.298, 3.79, 10.077], [9.248, 1.899, 14.1], [5.925, 6.372, 10.546], [8.662, 2.432, 10.551], [7.896, 7.128, 8.017], [5.435, 1.147, 6.781], [3.135, 2.264, 6.274], [9.962, 4.317, 7.062], [8.307, 10.131, 12.328], [4.354, 2.448, 8.676], [2.32, 7.533, 7.76], [6.473, 6.124, 6.091], [8.878, 5.3, 6.338], [1.109, 0.936, 5.254], [4.281, 8.275, 9.556], [0.96, 6.769, 8.235], [9.624, 3.639, 8.508], [4.681, 8.892, 6.985], [5.628, 5.337, 7.242], [1.861, 1.862, 9.191], [3.78, 10.468, 5.176], [8.372, 7.509, 12.462], [4.691, 3.761, 13.073], [0.965, 10.06, 9.784], [5.701, 5.716, 21.814], [6.956, 2.214, 23.395], [10.415, 0.21, 13.938], [5.443, 2.127, 19.459], [8.424, 5.718, 22.0], [5.702, 2.215, 21.813], [5.664, 0.466, 23.77], [3.754, 3.506, 14.801], [5.662, 7.471, 23.77], [1.407, 5.6, 17.881], [3.664, 10.413, 16.866], [0.171, 5.239, 14.091], [0.409, 3.967, 23.762], [9.54, 7.467, 22.288], [4.974, 6.975, 15.58], [1.841, 10.44, 18.966], [7.163, 3.254, 18.681], [6.737, 9.332, 19.854], [8.742, 2.079, 19.08], [6.958, 9.213, 23.395], [4.52, 0.306, 20.129], [3.176, 2.217, 22.01], [5.704, 9.212, 21.812], [9.538, 3.967, 22.287], [0.41, 0.466, 23.762], [9.514, 6.737, 15.992], [8.426, 9.216, 22.002], [8.692, 4.121, 16.119], [7.068, 7.319, 19.994], [4.288, 7.469, 22.3], [9.218, 5.588, 18.287], [8.105, 7.465, 23.818], [2.85, 3.967, 23.822], [5.242, 1.996, 17.562], [5.662, 3.969, 23.77], [1.82, 4.19, 19.931], [8.103, 3.967, 23.814], [1.701, 9.216, 23.395], [9.674, 3.718, 20.151], [0.408, 7.466, 23.762], [0.027, 8.988, 17.421], [7.153, 0.912, 19.789], [5.619, 6.098, 19.735], [2.512, 3.309, 16.551], [3.706, 9.311, 18.717], [0.452, 5.711, 21.806], [2.591, 7.988, 17.828], [1.702, 5.714, 23.394], [6.957, 5.717, 23.395], [5.657, 9.116, 18.254], [3.122, 2.282, 18.781], [7.06, 6.071, 16.928], [9.539, 0.468, 22.289], [3.174, 9.219, 22.009], [2.85, 0.467, 23.824], [3.174, 5.718, 22.008], [0.449, 2.215, 21.808], [8.105, 0.465, 23.817], [4.29, 0.468, 22.301], [9.908, 0.642, 20.176], [1.008, 7.378, 16.805], [2.056, 1.332, 17.163], [10.442, 9.304, 19.384], [4.29, 3.969, 22.298], [0.993, 1.098, 15.426], [3.03, 4.283, 18.377], [4.651, 4.086, 20.014], [0.451, 9.212, 21.807], [8.422, 2.216, 22.001], [1.703, 2.216, 23.394], [2.848, 7.467, 23.823], [0.179, 5.442, 19.596], [5.417, 4.291, 15.8], [9.328, 9.348, 14.885], [4.428, 9.619, 14.419], [6.891, 2.581, 16.531], [1.515, 7.796, 14.962], [10.27, 7.428, 20.086], [8.475, 9.336, 18.826], [4.307, 7.511, 20.125], [9.959, 7.466, 13.855], [4.677, 5.623, 17.894], [1.832, 3.327, 13.863], [8.123, 1.63, 12.285], [8.523, 1.322, 17.218], [8.225, 9.791, 16.701], [10.48, 3.195, 15.258], [3.552, 7.573, 14.233], [1.377, 2.004, 19.98], [4.636, 10.219, 12.391], [0.417, 2.142, 18.058], [6.386, 0.246, 15.869]]}, "structure_after_r2SCAN": {"cell_angstrom": [10.5, 10.5, 29.0], "elements": "O O Si O O O O O O O Si O O O Si Si O O Si Si O O Si Si O O Si O Si Si O Si Si Si Si Si O Si Si O Si O Si O O O O O Si O O O O O O Si O O O O O O O Si O O Si O O O O O O Hf Hf Hf O O O Hf O O O O O Hf O O O Hf Hf Hf O O O Hf O O O O O Hf O O O O O O O Hf O O O O Hf O Hf O O Hf Hf O O O Hf O O O O O Hf O Hf Hf Hf Hf O Hf O O O Hf O Hf O O O Tm O O O O Tm O O Tm O Tm Tm Tm Tm Tm O O", "tags": "10100010110100101111011010000011100011111111101011110000100000100001011122112221211122111112122221211212212122121111121221112222222111121112222111111111111111111111", "positions_angstrom": [[8.539, 8.748, 10.056], [10.096, 2.97, 6.099], [1.088, 10.2, 11.432], [10.276, 7.886, 8.223], [8.275, 9.634, 7.579], [0.673, 5.413, 7.341], [8.298, 5.105, 10.355], [6.567, 9.819, 5.434], [1.179, 6.285, 9.757], [0.231, 0.956, 12.111], [7.968, 6.648, 6.448], [1.891, 5.526, 12.097], [10.433, 0.871, 7.644], [6.603, 4.826, 8.44], [5.512, 6.06, 16.325], [10.237, 1.318, 6.089], [4.133, 1.831, 15.087], [6.122, 1.691, 12.445], [5.277, 2.933, 11.83], [1.484, 4.988, 10.645], [8.426, 7.992, 5.592], [2.657, 10.358, 11.765], [4.84, 0.378, 15.47], [3.906, 7.888, 7.998], [0.53, 9.065, 12.51], [9.047, 0.356, 5.465], [1.273, 0.52, 8.475], [5.052, 3.951, 6.619], [8.095, 9.594, 5.966], [8.754, 8.41, 8.531], [6.059, 3.782, 10.74], [5.071, 7.723, 10.811], [3.19, 2.621, 9.765], [2.573, 0.771, 5.935], [4.541, 2.48, 7.07], [5.128, 10.182, 6.1], [6.179, 8.92, 11.122], [8.576, 5.845, 16.716], [7.821, 8.788, 11.511], [4.168, 7.884, 12.119], [6.714, 5.068, 10.028], [2.904, 5.732, 14.428], [1.579, 5.137, 13.644], [2.716, 4.145, 10.003], [0.174, 4.082, 10.849], [2.347, 10.496, 7.371], [4.012, 2.128, 11.112], [4.578, 6.407, 7.85], [9.27, 3.802, 10.073], [9.502, 1.865, 14.339], [5.888, 6.376, 10.514], [8.588, 2.487, 10.588], [7.896, 7.128, 8.017], [5.435, 1.147, 6.781], [3.135, 2.264, 6.274], [9.962, 4.317, 7.062], [8.068, 10.173, 12.229], [4.354, 2.448, 8.676], [2.32, 7.533, 7.76], [6.473, 6.124, 6.091], [8.878, 5.3, 6.338], [1.109, 0.936, 5.254], [4.228, 8.305, 9.534], [0.96, 6.769, 8.235], [9.624, 3.639, 8.508], [4.681, 8.892, 6.985], [5.628, 5.337, 7.242], [1.902, 1.815, 9.253], [3.78, 10.468, 5.176], [8.255, 7.553, 12.403], [4.682, 3.892, 12.951], [0.905, 10.064, 9.774], [5.686, 6.002, 21.623], [6.941, 2.5, 23.204], [10.765, 0.286, 14.095], [5.262, 2.413, 19.35], [8.409, 6.004, 21.81], [5.687, 2.501, 21.622], [5.649, 0.751, 23.579], [3.768, 3.79, 14.69], [5.647, 7.757, 23.579], [1.339, 5.894, 17.694], [3.815, 10.395, 16.706], [0.154, 5.576, 14.173], [0.394, 4.253, 23.571], [9.526, 7.752, 22.097], [5.056, 7.236, 15.383], [1.921, 10.869, 18.746], [6.95, 3.505, 18.579], [6.834, 9.536, 19.726], [8.508, 2.35, 19.104], [6.943, 9.499, 23.204], [4.413, 0.563, 19.968], [3.162, 2.503, 21.819], [5.69, 9.498, 21.621], [9.524, 4.252, 22.096], [0.395, 0.752, 23.572], [9.408, 7.043, 15.966], [8.411, 9.502, 21.811], [8.627, 4.352, 16.05], [7.137, 7.55, 19.95], [4.273, 7.755, 22.109], [9.124, 5.808, 18.21], [8.091, 7.751, 23.627], [2.836, 4.253, 23.631], [5.091, 2.077, 17.439], [5.648, 4.255, 23.58], [1.754, 4.555, 19.818], [8.088, 4.252, 23.623], [1.686, 9.501, 23.204], [9.652, 3.94, 19.964], [0.394, 7.752, 23.572], [-0.039, 9.388, 17.211], [7.015, 1.155, 19.732], [5.682, 6.37, 19.539], [2.833, 3.716, 16.513], [3.72, 9.529, 18.67], [0.437, 5.996, 21.615], [2.223, 8.36, 18.091], [1.687, 6.0, 23.203], [6.943, 6.002, 23.204], [5.693, 9.28, 18.188], [3.173, 2.692, 18.819], [7.002, 6.3, 16.927], [9.524, 0.753, 22.098], [3.159, 9.505, 21.818], [2.835, 0.753, 23.634], [3.16, 6.004, 21.817], [0.434, 2.5, 21.617], [8.09, 0.751, 23.626], [4.275, 0.753, 22.11], [9.91, 0.951, 19.942], [0.906, 7.708, 16.721], [2.64, 1.671, 17.013], [10.591, 9.624, 19.175], [4.276, 4.255, 22.107], [1.362, 1.182, 15.484], [2.994, 4.693, 18.29], [4.633, 4.457, 19.871], [0.436, 9.498, 21.616], [8.407, 2.502, 21.81], [1.688, 2.502, 23.203], [2.834, 7.753, 23.632], [0.144, 5.761, 19.434], [5.461, 4.549, 15.676], [9.398, 9.565, 14.782], [4.532, 9.909, 14.188], [6.814, 2.798, 16.452], [1.535, 8.194, 14.959], [10.309, 7.746, 19.867], [8.539, 9.621, 18.716], [4.324, 7.756, 19.951], [9.855, 7.643, 13.767], [4.604, 5.981, 17.719], [1.758, 3.553, 14.011], [8.431, 1.63, 12.408], [8.516, 1.661, 17.251], [8.325, 10.087, 16.602], [10.568, 3.213, 15.643], [3.531, 7.85, 14.129], [1.216, 2.408, 19.648], [4.689, 10.429, 12.113], [0.734, 2.682, 17.58], [6.438, 0.576, 15.696]]}, "notes_on_the_results": {"known_limit": "Where our DFT code holds a lanthanide's 4f shell in the core, it uses pslibrary's PAW files with an added f projector. That projector was set by agreement with VASP, so a repeat in VASP isn't wholly independent. "}, "run_times": ["melt and quench of 2 cells with the learned potential PET-MAD, 64 runs (164 atoms): 2,026 to 4,630 s each on 4 vCPUs (AMD EPYC, Intel Xeon).", "r²SCAN relaxation in our DFT code, 127 runs (164 atoms): 117 to 1,345 s each on 16 vCPUs (AMD EPYC, Intel Xeon).", "HSE06 single point in our DFT code, 4 runs (164 atoms): 503 to 930 s each on 16 vCPUs (AMD EPYC, Intel Xeon)."]}